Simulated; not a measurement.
{"material": "amorphous Ga₀.₇Y₀.₃O₁.₅ on 4H-SiC", "family": "amorphous insulators on GaN and silicon carbide", "design": {"channel": "4H-SiC", "host": "Ga", "guest": "Y", "share": 0.3, "nitrogen": 0}, "what": "one periodic stack of amorphous Ga₀.₇Y₀.₃O₁.₅ and 4H-SiC(0001), with two interfaces", "formula": "Ga31Y13C120H24O78Si120", "method": "Quenched from the melt with the learned potential PET-MAD, and partly relaxed in r²SCAN with the channel's inner planes held. The barriers use this stack's line-up, HSE06 edges for the channel, and dielectric-dependent PBE0 edges for the vibrating glass. The channel is two mirrored halves, whose backs are capped with hydrogen and face each other across a gap.", "check_against_measurements": {"summary": "Barriers for holes were compared with 18 photoemission values from three groups, mostly of simple oxides on GaN. A change of insulator within one group's values was 0.63 eV off, against 1.03 eV for predicting no change, but among the metal oxides alone it was hardly better than predicting no change. Barriers for electrons failed the same check (1.6 eV off, no better than no change), and oxynitrides, the interface's own dipole and the other properties are unchecked.", "properties": {"barrier for holes": {"bar": "missed, with an error in a change of 0.63 eV, where 0.5 was allowed and predicting no change gives 1.03", "least_change_taken_as_resolved": "0.65 eV"}}, "failed": {"barrier for electrons": "an error in a change of 1.63 eV, against a bar of 0.50 and 1.60 for predicting no change"}}, "known_limit": "Against 12 measured cases on GaN and SiC, ten of this method's conduction edges were within about 0.8 eV, as often high as low. MgO's was about 3 eV too low, and that of an oxide of Al and Ti 1.5 eV too high. So a change in the barrier for electrons between insulators was no better than predicting none.", "caveats": ["By our own rule, a cell is partly crystallised if its cations' strongest Bragg peak is over half a perfect crystal's. Glassy ones have 0.15 to 0.4 of it, and some lie between.", "The hybrid's gaps of these glasses can miss those of real films by about 2 eV either way. Silica's is 9.9 eV against a measured 8.9 (Afanas'ev and Stesmans, 2000), and MgO's barriers on GaN are 2.3 eV for holes and 0.1 for electrons, against a measured 1.2 and 2.8 (Supardan and colleagues, 2019)."], "quench_ps": 13.8, "partly_crystallised": false, "strongest_bragg_peak_of_the_cations": 0.255, "barriers_ev": {"electrons": -0.269, "holes": 2.343}, "r2scan_gap_at_one_k_point_ev": 2.195, "largest_force_left_ev_angstrom": 0.066, "structure_from_learned_potential": {"lattice_angstrom": [[9.228, 5.328, 0.0], [-9.228, 5.328, 0.0], [0.0, 0.0, 45.825]], "sites_fractional": [["Si", 0.0005, 0.4998, 0.5973], ["Si", 0.1678, 0.8368, 0.5988], ["Si", 0.0021, 0.0006, 0.5986], ["Si", 0.1705, 0.3353, 0.5964], ["Si", 0.3358, 0.6737, 0.598], ["Si", 0.3328, 0.169, 0.5985], ["Si", 0.4989, 0.5017, 0.5983], ["Si", 0.6689, 0.8395, 0.5986], ["Si", 0.4991, 0.0028, 0.5979], ["Si", 0.6656, 0.3377, 0.5986], ["Si", 0.8334, 0.6652, 0.5992], ["Si", 0.8344, 0.1664, 0.5969], ["C", 0.1666, 0.6693, 0.5848], ["C", 0.3326, 0.0026, 0.5845], ["C", 0.168, 0.168, 0.584], ["C", 0.3347, 0.5046, 0.5844], ["C", 0.5019, 0.8379, 0.5839], ["C", 0.4986, 0.335, 0.5843], ["C", 0.6673, 0.669, 0.5856], ["C", 0.8358, 0.0014, 0.5841], ["C", 0.6673, 0.1697, 0.585], ["C", 0.8337, 0.5001, 0.5843], ["C", 0.9998, 0.8324, 0.585], ["C", 0.0018, 0.3338, 0.5839], ["Si", 0.1666, 0.6675, 0.5433], ["Si", 0.3329, 0.0004, 0.5432], ["Si", 0.1669, 0.1666, 0.543], ["Si", 0.3339, 0.5011, 0.543], ["Si", 0.5004, 0.8342, 0.5431], ["Si", 0.4995, 0.3335, 0.5432], ["Si", 0.6669, 0.6671, 0.5437], ["Si", 0.8337, 0.9999, 0.5431], ["Si", 0.6665, 0.1671, 0.5433], ["Si", 0.8332, 0.5001, 0.5432], ["Si", 0.9998, 0.8328, 0.5435], ["Si", 0.0002, 0.3332, 0.5427], ["C", 0.1667, 0.5, 0.5295], ["C", 0.3333, 0.8333, 0.5295], ["C", 0.1667, 1.0, 0.5295], ["C", 0.3333, 0.3333, 0.5295], ["C", 0.5, 0.6667, 0.5295], ["C", 0.5, 0.1667, 0.5295], ["C", 0.6667, 0.5, 0.5295], ["C", 0.8333, 0.8333, 0.5295], ["C", 0.6667, 1.0, 0.5295], ["C", 0.8333, 0.3333, 0.5295], ["C", 0.0, 0.6667, 0.5295], ["C", 0.0, 0.1667, 0.5295], ["Si", 0.1667, 0.5, 0.4881], ["Si", 0.3333, 0.8333, 0.4881], ["Si", 0.1667, 1.0, 0.4881], ["Si", 0.3333, 0.3333, 0.4881], ["Si", 0.5, 0.6667, 0.4881], ["Si", 0.5, 0.1667, 0.4881], ["Si", 0.6667, 0.5, 0.4881], ["Si", 0.8333, 0.8333, 0.4881], ["Si", 0.6667, 1.0, 0.4881], ["Si", 0.8333, 0.3333, 0.4881], ["Si", 0.0, 0.6667, 0.4881], ["Si", 0.0, 0.1667, 0.4881], ["C", 0.1667, 0.6667, 0.4744], ["C", 0.3333, 0.0, 0.4744], ["C", 0.1667, 0.1667, 0.4744], ["C", 0.3333, 0.5, 0.4744], ["C", 0.5, 0.8333, 0.4744], ["C", 0.5, 0.3333, 0.4744], ["C", 0.6667, 0.6667, 0.4744], ["C", 0.8333, 0.0, 0.4744], ["C", 0.6667, 0.1667, 0.4744], ["C", 0.8333, 0.5, 0.4744], ["C", 0.0, 0.8333, 0.4744], ["C", 0.0, 0.3333, 0.4744], ["Si", 0.1667, 0.6667, 0.4332], ["Si", 0.3333, 0.0, 0.4332], ["Si", 0.1667, 0.1667, 0.4332], ["Si", 0.3333, 0.5, 0.4332], ["Si", 0.5, 0.8333, 0.4332], ["Si", 0.5, 0.3333, 0.4332], ["Si", 0.6667, 0.6667, 0.4332], ["Si", 0.8333, 0.0, 0.4332], ["Si", 0.6667, 0.1667, 0.4332], ["Si", 0.8333, 0.5, 0.4332], ["Si", 0.0, 0.8333, 0.4332], ["Si", 0.0, 0.3333, 0.4332], ["C", 1.0, 0.5, 0.4196], ["C", 0.1667, 0.8333, 0.4196], ["C", 0.0, 0.0, 0.4196], ["C", 0.1667, 0.3333, 0.4196], ["C", 0.3333, 0.6667, 0.4196], ["C", 0.3333, 0.1667, 0.4196], ["C", 0.5, 0.5, 0.4196], ["C", 0.6667, 0.8333, 0.4196], ["C", 0.5, 1.0, 0.4196], ["C", 0.6667, 0.3333, 0.4196], ["C", 0.8333, 0.6667, 0.4196], ["C", 0.8333, 0.1667, 0.4196], ["Si", 1.0, 0.5, 0.3782], ["Si", 0.1667, 0.8333, 0.3782], ["Si", 0.0, 0.0, 0.3782], ["Si", 0.1667, 0.3333, 0.3782], ["Si", 0.3333, 0.6667, 0.3782], ["Si", 0.3333, 0.1667, 0.3782], ["Si", 0.5, 0.5, 0.3782], ["Si", 0.6667, 0.8333, 0.3782], ["Si", 0.5, 1.0, 0.3782], ["Si", 0.6667, 0.3333, 0.3782], ["Si", 0.8333, 0.6667, 0.3782], ["Si", 0.8333, 0.1667, 0.3782], ["C", 0.1667, 0.6667, 0.3645], ["C", 0.3333, 0.0, 0.3645], ["C", 0.1667, 0.1667, 0.3645], ["C", 0.3333, 0.5, 0.3645], ["C", 0.5, 0.8333, 0.3645], ["C", 0.5, 0.3333, 0.3645], ["C", 0.6667, 0.6667, 0.3645], ["C", 0.8333, 0.0, 0.3645], ["C", 0.6667, 0.1667, 0.3645], ["C", 0.8333, 0.5, 0.3645], ["C", 0.0, 0.8333, 0.3645], ["C", 0.0, 0.3333, 0.3645], ["H", 0.1667, 0.6667, 0.3411], ["H", 0.3333, 0.0, 0.3411], ["H", 0.1667, 0.1667, 0.3411], ["H", 0.3333, 0.5, 0.3411], ["H", 0.5, 0.8333, 0.3411], ["H", 0.5, 0.3333, 0.3411], ["H", 0.6667, 0.6667, 0.3411], ["H", 0.8333, 0.0, 0.3411], ["H", 0.6667, 0.1667, 0.3411], ["H", 0.8333, 0.5, 0.3411], ["H", 0.0, 0.8333, 0.3411], ["H", 0.0, 0.3333, 0.3411], ["Si", 0.9991, 0.5032, 0.9988], ["Si", 0.162, 0.8288, 0.0016], ["Si", 0.997, 0.0002, 0.9998], ["Si", 0.1637, 0.3339, 0.0005], ["Si", 0.332, 0.6687, 0.9994], ["Si", 0.3309, 0.1651, 0.999], ["Si", 0.4967, 0.5051, 0.9977], ["Si", 0.6678, 0.8374, 1.0], ["Si", 0.4992, 0.0011, 0.0008], ["Si", 0.6672, 0.3362, 0.9993], ["Si", 0.8303, 0.667, 0.0004], ["Si", 0.8351, 0.1696, 0.0015], ["C", 0.1653, 0.6646, 0.014], ["C", 0.3313, 0.9993, 0.014], ["C", 0.1653, 0.1666, 0.0133], ["C", 0.3315, 0.5015, 0.0131], ["C", 0.4995, 0.8345, 0.0134], ["C", 0.4985, 0.3363, 0.0114], ["C", 0.6636, 0.6678, 0.0132], ["C", 0.8327, 0.0012, 0.0144], ["C", 0.6655, 0.1686, 0.0135], ["C", 0.8325, 0.501, 0.0135], ["C", 0.9972, 0.8339, 0.0137], ["C", 0.9999, 0.3377, 0.014], ["Si", 0.1664, 0.6657, 0.055], ["Si", 0.333, 0.0001, 0.0551], ["Si", 0.1665, 0.1664, 0.0547], ["Si", 0.3333, 0.5004, 0.0546], ["Si", 0.4998, 0.8333, 0.0548], ["Si", 0.4997, 0.3343, 0.054], ["Si", 0.6657, 0.6665, 0.0546], ["Si", 0.8332, 0.9999, 0.0552], ["Si", 0.6664, 0.1672, 0.055], ["Si", 0.8333, 0.5, 0.0548], ["Si", 0.9994, 0.8336, 0.055], ["Si", 0.0003, 0.3347, 0.055], ["C", 0.1667, 0.5, 0.0686], ["C", 0.3333, 0.8333, 0.0686], ["C", 0.1667, 1.0, 0.0686], ["C", 0.3333, 0.3333, 0.0686], ["C", 0.5, 0.6667, 0.0686], ["C", 0.5, 0.1667, 0.0686], ["C", 0.6667, 0.5, 0.0686], ["C", 0.8333, 0.8333, 0.0686], ["C", 0.6667, 1.0, 0.0686], ["C", 0.8333, 0.3333, 0.0686], ["C", 0.0, 0.6667, 0.0686], ["C", 0.0, 0.1667, 0.0686], ["Si", 0.1667, 0.5, 0.1099], ["Si", 0.3333, 0.8333, 0.1099], ["Si", 0.1667, 1.0, 0.1099], ["Si", 0.3333, 0.3333, 0.1099], ["Si", 0.5, 0.6667, 0.1099], ["Si", 0.5, 0.1667, 0.1099], ["Si", 0.6667, 0.5, 0.1099], ["Si", 0.8333, 0.8333, 0.1099], ["Si", 0.6667, 1.0, 0.1099], ["Si", 0.8333, 0.3333, 0.1099], ["Si", 0.0, 0.6667, 0.1099], ["Si", 0.0, 0.1667, 0.1099], ["C", 0.1667, 0.6667, 0.1237], ["C", 0.3333, 0.0, 0.1237], ["C", 0.1667, 0.1667, 0.1237], ["C", 0.3333, 0.5, 0.1237], ["C", 0.5, 0.8333, 0.1237], ["C", 0.5, 0.3333, 0.1237], ["C", 0.6667, 0.6667, 0.1237], ["C", 0.8333, 0.0, 0.1237], ["C", 0.6667, 0.1667, 0.1237], ["C", 0.8333, 0.5, 0.1237], ["C", 0.0, 0.8333, 0.1237], ["C", 0.0, 0.3333, 0.1237], ["Si", 0.1667, 0.6667, 0.1648], ["Si", 0.3333, 0.0, 0.1648], ["Si", 0.1667, 0.1667, 0.1648], ["Si", 0.3333, 0.5, 0.1648], ["Si", 0.5, 0.8333, 0.1648], ["Si", 0.5, 0.3333, 0.1648], ["Si", 0.6667, 0.6667, 0.1648], ["Si", 0.8333, 0.0, 0.1648], ["Si", 0.6667, 0.1667, 0.1648], ["Si", 0.8333, 0.5, 0.1648], ["Si", 0.0, 0.8333, 0.1648], ["Si", 0.0, 0.3333, 0.1648], ["C", 1.0, 0.5, 0.1785], ["C", 0.1667, 0.8333, 0.1785], ["C", 0.0, 0.0, 0.1785], ["C", 0.1667, 0.3333, 0.1785], ["C", 0.3333, 0.6667, 0.1785], ["C", 0.3333, 0.1667, 0.1785], ["C", 0.5, 0.5, 0.1785], ["C", 0.6667, 0.8333, 0.1785], ["C", 0.5, 1.0, 0.1785], ["C", 0.6667, 0.3333, 0.1785], ["C", 0.8333, 0.6667, 0.1785], ["C", 0.8333, 0.1667, 0.1785], ["Si", 1.0, 0.5, 0.2198], ["Si", 0.1667, 0.8333, 0.2198], ["Si", 0.0, 0.0, 0.2198], ["Si", 0.1667, 0.3333, 0.2198], ["Si", 0.3333, 0.6667, 0.2198], ["Si", 0.3333, 0.1667, 0.2198], ["Si", 0.5, 0.5, 0.2198], ["Si", 0.6667, 0.8333, 0.2198], ["Si", 0.5, 1.0, 0.2198], ["Si", 0.6667, 0.3333, 0.2198], ["Si", 0.8333, 0.6667, 0.2198], ["Si", 0.8333, 0.1667, 0.2198], ["C", 0.1667, 0.6667, 0.2335], ["C", 0.3333, 0.0, 0.2335], ["C", 0.1667, 0.1667, 0.2335], ["C", 0.3333, 0.5, 0.2335], ["C", 0.5, 0.8333, 0.2335], ["C", 0.5, 0.3333, 0.2335], ["C", 0.6667, 0.6667, 0.2335], ["C", 0.8333, 0.0, 0.2335], ["C", 0.6667, 0.1667, 0.2335], ["C", 0.8333, 0.5, 0.2335], ["C", 0.0, 0.8333, 0.2335], ["C", 0.0, 0.3333, 0.2335], ["H", 0.1667, 0.6667, 0.2569], ["H", 0.3333, 0.0, 0.2569], ["H", 0.1667, 0.1667, 0.2569], ["H", 0.3333, 0.5, 0.2569], ["H", 0.5, 0.8333, 0.2569], ["H", 0.5, 0.3333, 0.2569], ["H", 0.6667, 0.6667, 0.2569], ["H", 0.8333, 0.0, 0.2569], ["H", 0.6667, 0.1667, 0.2569], ["H", 0.8333, 0.5, 0.2569], ["H", 0.0, 0.8333, 0.2569], ["H", 0.0, 0.3333, 0.2569], ["Ga", 0.5154, 0.6991, 0.9429], ["Y", 0.6329, 0.9331, 0.7464], ["O", 0.4249, 0.2731, 0.7397], ["O", 0.8097, 0.4738, 0.6848], ["Ga", 0.9971, 0.8902, 0.8515], ["Ga", 0.3164, 0.3303, 0.6604], ["O", 0.9655, 0.4687, 0.7326], ["O", 0.8003, 0.0269, 0.7874], ["O", 0.4766, 0.5271, 0.8575], ["Ga", 0.1416, 0.5182, 0.806], ["O", 0.4385, 0.3193, 0.9035], ["Ga", 0.8309, 0.5049, 0.9432], ["O", 0.8193, 0.201, 0.8602], ["O", 0.5079, 0.026, 0.8287], ["O", 0.8568, 0.6317, 0.9128], ["O", 0.0172, 0.8496, 0.684], ["O", 0.2619, 0.9032, 0.9141], ["O", 0.3388, 0.6751, 0.9632], ["Ga", 0.4836, 0.8353, 0.821], ["O", 0.4951, 0.0063, 0.9643], ["Ga", 0.2773, 0.2428, 0.7668], ["O", 0.2037, 0.9275, 0.8454], ["O", 0.1634, 0.8191, 0.9661], ["O", 0.8801, 0.8925, 0.7312], ["O", 0.528, 0.8835, 0.6788], ["O", 0.0178, 0.3378, 0.6886], ["O", 0.9541, 0.3592, 0.7952], ["O", 0.1826, 0.1677, 0.6826], ["O", 0.0129, 0.0006, 0.6334], ["Ga", 0.4253, 0.5916, 0.7727], ["O", 0.173, 0.3371, 0.6331], ["O", 0.7067, 0.3546, 0.7752], ["O", 0.0036, 0.4865, 0.6332], ["O", 0.908, 0.7752, 0.7824], ["O", 0.3822, 0.6465, 0.9096], ["Ga", 0.862, 0.3328, 0.7608], ["O", 0.6824, 0.3414, 0.9631], ["O", 0.858, 0.1232, 0.9144], ["O", 0.114, 0.4219, 0.908], ["O", 0.5434, 0.0935, 0.8947], ["Y", 0.1742, 0.6509, 0.9242], ["O", 0.2109, 0.6855, 0.6842], ["Y", 0.0191, 0.152, 0.7172], ["Ga", 0.3339, 0.3916, 0.8317], ["O", 0.1686, 0.8349, 0.7431], ["O", 0.6853, 0.664, 0.6819], ["Ga", 0.6791, 0.5051, 0.6614], ["O", 0.177, 0.8439, 0.6353], ["O", 0.8386, 0.0044, 0.6855], ["Y", 0.0092, 0.6526, 0.6672], ["O", 0.303, 0.6936, 0.8325], ["Y", 0.4989, 0.6766, 0.6658], ["Ga", 0.0007, 0.1651, 0.9432], ["Ga", 0.3637, 0.08, 0.8251], ["O", 0.4924, 0.0084, 0.6336], ["O", 0.3879, 0.4155, 0.7929], ["Ga", 0.867, 0.5632, 0.8771], ["O", 0.0112, 0.9325, 0.8893], ["O", 0.4889, 0.4968, 0.6343], ["O", 0.9837, 0.9992, 0.9638], ["O", 0.8278, 0.6623, 0.9648], ["Ga", 0.8417, 0.8358, 0.6914], ["O", 0.1532, 0.3256, 0.9649], ["O", 0.7072, 0.4315, 0.8536], ["Ga", 0.9198, 0.9522, 0.7887], ["O", 0.1476, 0.1767, 0.9176], ["O", 0.8221, 0.378, 0.9099], ["Y", 0.5157, 0.1776, 0.6681], ["Y", 0.2104, 0.5548, 0.7226], ["O", 0.5092, 0.5916, 0.7385], ["O", 0.3684, 0.2377, 0.8469], ["O", 0.2413, 0.5648, 0.7724], ["O", 0.8448, 0.1735, 0.9664], ["O", 0.8324, 0.6465, 0.6346], ["Ga", 0.1617, 0.7315, 0.8459], ["Ga", 0.3404, 0.9086, 0.7241], ["O", 0.8453, 0.1698, 0.6331], ["Y", 0.8275, 0.5639, 0.8069], ["Ga", 0.0246, 0.866, 0.7479], ["Ga", 0.5215, 0.6975, 0.8796], ["O", 0.3288, 0.1486, 0.9633], ["O", 0.3292, 0.9806, 0.6861], ["Ga", 0.8466, 0.3324, 0.7025], ["O", 0.3321, 0.4782, 0.6874], ["O", 0.3271, 0.1707, 0.6351], ["Ga", 0.3174, 0.9799, 0.95], ["O", 0.9984, 0.0203, 0.8259], ["O", 0.6524, 0.3455, 0.6339], ["Y", 0.2532, 0.0831, 0.8932], ["O", 0.5388, 0.7786, 0.7885], ["O", 0.6698, 0.8398, 0.9639], ["O", 0.7058, 0.1776, 0.6815], ["O", 0.8769, 0.6992, 0.8465], ["Ga", 0.7071, 0.0188, 0.6618], ["O", 0.4045, 0.7801, 0.7313], ["O", 0.068, 0.6302, 0.8785], ["Ga", 0.5354, 0.3868, 0.8702], ["Ga", 0.5267, 0.2129, 0.7626], ["Y", 0.8641, 0.8304, 0.9275], ["Ga", 0.1455, 0.0056, 0.6605], ["Ga", 0.6223, 0.0586, 0.8642], ["O", 0.0884, 0.0712, 0.7639], ["Ga", 0.3464, 0.8424, 0.6603], ["O", 0.647, 0.7327, 0.9099], ["O", 0.6703, 0.8549, 0.6339], ["O", 0.4969, 0.3672, 0.6821], ["Y", 0.9303, 0.1865, 0.8228], ["Y", 0.6789, 0.1618, 0.9335], ["O", 0.8245, 0.1805, 0.7358], ["Ga", 0.0093, 0.3282, 0.6496], ["O", 0.9982, 0.5184, 0.9625], ["O", 0.5123, 0.0533, 0.7449], ["O", 0.1564, 0.3767, 0.8308], ["O", 0.3672, 0.1424, 0.7886], ["Ga", 0.4221, 0.4205, 0.7176], ["O", 0.044, 0.6182, 0.8156], ["O", 0.2221, 0.3379, 0.7377], ["O", 0.3447, 0.6912, 0.6334], ["Ga", 0.9336, 0.3, 0.8945], ["O", 0.4856, 0.5207, 0.9615], ["O", 0.5893, 0.8636, 0.8563], ["Y", 0.302, 0.395, 0.9257]]}, "structure_after_r2scan": {"lattice_angstrom": [[9.228, 5.328, 0.0], [-9.228, 5.328, 0.0], [0.0, 0.0, 45.825]], "sites_fractional": [["Si", 0.0009, 0.4976, 0.5973], ["Si", 0.1685, 0.8354, 0.5982], ["Si", 0.0014, 0.9993, 0.5982], ["Si", 0.1713, 0.3335, 0.5965], ["Si", 0.3366, 0.6717, 0.5979], ["Si", 0.3332, 0.1669, 0.5982], ["Si", 0.4992, 0.4999, 0.5984], ["Si", 0.6689, 0.8375, 0.5989], ["Si", 0.4995, 0.001, 0.5976], ["Si", 0.666, 0.3357, 0.5987], ["Si", 0.8341, 0.6639, 0.5991], ["Si", 0.834, 0.1645, 0.5972], ["C", 0.167, 0.6674, 0.5848], ["C", 0.3334, 0.0012, 0.5843], ["C", 0.1683, 0.1667, 0.5839], ["C", 0.3351, 0.5029, 0.5844], ["C", 0.5022, 0.8363, 0.5839], ["C", 0.4993, 0.3338, 0.5845], ["C", 0.6676, 0.6674, 0.5858], ["C", 0.8351, 0.0001, 0.5842], ["C", 0.6678, 0.1684, 0.5852], ["C", 0.8343, 0.4986, 0.5844], ["C", 0.0001, 0.8315, 0.5849], ["C", 0.0019, 0.3317, 0.5842], ["Si", 0.1666, 0.6671, 0.5433], ["Si", 0.333, 0.0002, 0.5431], ["Si", 0.1671, 0.1665, 0.543], ["Si", 0.334, 0.5007, 0.5431], ["Si", 0.5005, 0.8339, 0.5431], ["Si", 0.4996, 0.3333, 0.5433], ["Si", 0.6668, 0.6668, 0.5438], ["Si", 0.8334, 0.9997, 0.5431], ["Si", 0.6667, 0.167, 0.5434], ["Si", 0.8333, 0.4997, 0.5433], ["Si", 0.9998, 0.8325, 0.5435], ["Si", 0.0002, 0.3327, 0.5429], ["C", 0.1667, 0.5, 0.5295], ["C", 0.3333, 0.8333, 0.5295], ["C", 0.1667, 1.0, 0.5295], ["C", 0.3333, 0.3333, 0.5295], ["C", 0.5, 0.6667, 0.5295], ["C", 0.5, 0.1667, 0.5295], ["C", 0.6667, 0.5, 0.5295], ["C", 0.8333, 0.8333, 0.5295], ["C", 0.6667, 1.0, 0.5295], ["C", 0.8333, 0.3333, 0.5295], ["C", 0.0, 0.6667, 0.5295], ["C", 0.0, 0.1667, 0.5295], ["Si", 0.1667, 0.5, 0.4881], ["Si", 0.3333, 0.8333, 0.4881], ["Si", 0.1667, 1.0, 0.4881], ["Si", 0.3333, 0.3333, 0.4881], ["Si", 0.5, 0.6667, 0.4881], ["Si", 0.5, 0.1667, 0.4881], ["Si", 0.6667, 0.5, 0.4881], ["Si", 0.8333, 0.8333, 0.4881], ["Si", 0.6667, 1.0, 0.4881], ["Si", 0.8333, 0.3333, 0.4881], ["Si", 0.0, 0.6667, 0.4881], ["Si", 0.0, 0.1667, 0.4881], ["C", 0.1667, 0.6667, 0.4744], ["C", 0.3333, 0.0, 0.4744], ["C", 0.1667, 0.1667, 0.4744], ["C", 0.3333, 0.5, 0.4744], ["C", 0.5, 0.8333, 0.4744], ["C", 0.5, 0.3333, 0.4744], ["C", 0.6667, 0.6667, 0.4744], ["C", 0.8333, 0.0, 0.4744], ["C", 0.6667, 0.1667, 0.4744], ["C", 0.8333, 0.5, 0.4744], ["C", 0.0, 0.8333, 0.4744], ["C", 0.0, 0.3333, 0.4744], ["Si", 0.1667, 0.6667, 0.4332], ["Si", 0.3333, 0.0, 0.4332], ["Si", 0.1667, 0.1667, 0.4332], ["Si", 0.3333, 0.5, 0.4332], ["Si", 0.5, 0.8333, 0.4332], ["Si", 0.5, 0.3333, 0.4332], ["Si", 0.6667, 0.6667, 0.4332], ["Si", 0.8333, 0.0, 0.4332], ["Si", 0.6667, 0.1667, 0.4332], ["Si", 0.8333, 0.5, 0.4332], ["Si", 0.0, 0.8333, 0.4332], ["Si", 0.0, 0.3333, 0.4332], ["C", 1.0, 0.5, 0.4196], ["C", 0.1667, 0.8333, 0.4196], ["C", 0.0, 0.0, 0.4196], ["C", 0.1667, 0.3333, 0.4196], ["C", 0.3333, 0.6667, 0.4196], ["C", 0.3333, 0.1667, 0.4196], ["C", 0.5, 0.5, 0.4196], ["C", 0.6667, 0.8333, 0.4196], ["C", 0.5, 1.0, 0.4196], ["C", 0.6667, 0.3333, 0.4196], ["C", 0.8333, 0.6667, 0.4196], ["C", 0.8333, 0.1667, 0.4196], ["Si", 1.0, 0.5, 0.3782], ["Si", 0.1667, 0.8333, 0.3782], ["Si", 0.0, 0.0, 0.3782], ["Si", 0.1667, 0.3333, 0.3782], ["Si", 0.3333, 0.6667, 0.3782], ["Si", 0.3333, 0.1667, 0.3782], ["Si", 0.5, 0.5, 0.3782], ["Si", 0.6667, 0.8333, 0.3782], ["Si", 0.5, 1.0, 0.3782], ["Si", 0.6667, 0.3333, 0.3782], ["Si", 0.8333, 0.6667, 0.3782], ["Si", 0.8333, 0.1667, 0.3782], ["C", 0.1667, 0.6667, 0.3645], ["C", 0.3333, 0.0, 0.3645], ["C", 0.1667, 0.1667, 0.3645], ["C", 0.3333, 0.5, 0.3645], ["C", 0.5, 0.8333, 0.3645], ["C", 0.5, 0.3333, 0.3645], ["C", 0.6667, 0.6667, 0.3645], ["C", 0.8333, 0.0, 0.3645], ["C", 0.6667, 0.1667, 0.3645], ["C", 0.8333, 0.5, 0.3645], ["C", 0.0, 0.8333, 0.3645], ["C", 0.0, 0.3333, 0.3645], ["H", 0.1667, 0.6667, 0.3411], ["H", 0.3333, 0.0, 0.3411], ["H", 0.1667, 0.1667, 0.3411], ["H", 0.3333, 0.5, 0.3411], ["H", 0.5, 0.8333, 0.3411], ["H", 0.5, 0.3333, 0.3411], ["H", 0.6667, 0.6667, 0.3411], ["H", 0.8333, 0.0, 0.3411], ["H", 0.6667, 0.1667, 0.3411], ["H", 0.8333, 0.5, 0.3411], ["H", 0.0, 0.8333, 0.3411], ["H", 0.0, 0.3333, 0.3411], ["Si", 0.9997, 0.5015, 0.9989], ["Si", 0.1618, 0.8274, 0.0016], ["Si", 0.9966, 0.9975, 0.0001], ["Si", 0.1641, 0.3314, 0.0004], ["Si", 0.3325, 0.6672, 0.9995], ["Si", 0.3308, 0.1629, 0.9991], ["Si", 0.4969, 0.5023, 0.9981], ["Si", 0.6675, 0.8353, 0.0], ["Si", 0.4994, 0.9993, 0.0009], ["Si", 0.6675, 0.3339, 0.9992], ["Si", 0.8306, 0.6651, 0.0003], ["Si", 0.8356, 0.1679, 0.0015], ["C", 0.1657, 0.6636, 0.0139], ["C", 0.3314, 0.9977, 0.014], ["C", 0.1653, 0.1645, 0.0133], ["C", 0.3315, 0.4995, 0.0131], ["C", 0.4996, 0.833, 0.0135], ["C", 0.4987, 0.3341, 0.0115], ["C", 0.6642, 0.6661, 0.0132], ["C", 0.8326, 0.9996, 0.0144], ["C", 0.666, 0.1669, 0.0135], ["C", 0.8327, 0.4993, 0.0135], ["C", 0.9971, 0.8318, 0.0139], ["C", 0.0005, 0.3361, 0.0139], ["Si", 0.1664, 0.6654, 0.055], ["Si", 0.3329, 0.9997, 0.055], ["Si", 0.1664, 0.166, 0.0547], ["Si", 0.333, 0.4999, 0.0545], ["Si", 0.4998, 0.8331, 0.0548], ["Si", 0.4997, 0.3339, 0.054], ["Si", 0.6658, 0.6662, 0.0546], ["Si", 0.8331, 0.9995, 0.0551], ["Si", 0.6665, 0.1668, 0.0549], ["Si", 0.8333, 0.4996, 0.0547], ["Si", 0.9992, 0.8332, 0.055], ["Si", 0.0004, 0.3345, 0.0549], ["C", 0.1667, 0.5, 0.0686], ["C", 0.3333, 0.8333, 0.0686], ["C", 0.1667, 1.0, 0.0686], ["C", 0.3333, 0.3333, 0.0686], ["C", 0.5, 0.6667, 0.0686], ["C", 0.5, 0.1667, 0.0686], ["C", 0.6667, 0.5, 0.0686], ["C", 0.8333, 0.8333, 0.0686], ["C", 0.6667, 1.0, 0.0686], ["C", 0.8333, 0.3333, 0.0686], ["C", 0.0, 0.6667, 0.0686], ["C", 0.0, 0.1667, 0.0686], ["Si", 0.1667, 0.5, 0.1099], ["Si", 0.3333, 0.8333, 0.1099], ["Si", 0.1667, 1.0, 0.1099], ["Si", 0.3333, 0.3333, 0.1099], ["Si", 0.5, 0.6667, 0.1099], ["Si", 0.5, 0.1667, 0.1099], ["Si", 0.6667, 0.5, 0.1099], ["Si", 0.8333, 0.8333, 0.1099], ["Si", 0.6667, 1.0, 0.1099], ["Si", 0.8333, 0.3333, 0.1099], ["Si", 0.0, 0.6667, 0.1099], ["Si", 0.0, 0.1667, 0.1099], ["C", 0.1667, 0.6667, 0.1237], ["C", 0.3333, 0.0, 0.1237], ["C", 0.1667, 0.1667, 0.1237], ["C", 0.3333, 0.5, 0.1237], ["C", 0.5, 0.8333, 0.1237], ["C", 0.5, 0.3333, 0.1237], ["C", 0.6667, 0.6667, 0.1237], ["C", 0.8333, 0.0, 0.1237], ["C", 0.6667, 0.1667, 0.1237], ["C", 0.8333, 0.5, 0.1237], ["C", 0.0, 0.8333, 0.1237], ["C", 0.0, 0.3333, 0.1237], ["Si", 0.1667, 0.6667, 0.1648], ["Si", 0.3333, 0.0, 0.1648], ["Si", 0.1667, 0.1667, 0.1648], ["Si", 0.3333, 0.5, 0.1648], ["Si", 0.5, 0.8333, 0.1648], ["Si", 0.5, 0.3333, 0.1648], ["Si", 0.6667, 0.6667, 0.1648], ["Si", 0.8333, 0.0, 0.1648], ["Si", 0.6667, 0.1667, 0.1648], ["Si", 0.8333, 0.5, 0.1648], ["Si", 0.0, 0.8333, 0.1648], ["Si", 0.0, 0.3333, 0.1648], ["C", 1.0, 0.5, 0.1785], ["C", 0.1667, 0.8333, 0.1785], ["C", 0.0, 0.0, 0.1785], ["C", 0.1667, 0.3333, 0.1785], ["C", 0.3333, 0.6667, 0.1785], ["C", 0.3333, 0.1667, 0.1785], ["C", 0.5, 0.5, 0.1785], ["C", 0.6667, 0.8333, 0.1785], ["C", 0.5, 1.0, 0.1785], ["C", 0.6667, 0.3333, 0.1785], ["C", 0.8333, 0.6667, 0.1785], ["C", 0.8333, 0.1667, 0.1785], ["Si", 1.0, 0.5, 0.2198], ["Si", 0.1667, 0.8333, 0.2198], ["Si", 0.0, 0.0, 0.2198], ["Si", 0.1667, 0.3333, 0.2198], ["Si", 0.3333, 0.6667, 0.2198], ["Si", 0.3333, 0.1667, 0.2198], ["Si", 0.5, 0.5, 0.2198], ["Si", 0.6667, 0.8333, 0.2198], ["Si", 0.5, 1.0, 0.2198], ["Si", 0.6667, 0.3333, 0.2198], ["Si", 0.8333, 0.6667, 0.2198], ["Si", 0.8333, 0.1667, 0.2198], ["C", 0.1667, 0.6667, 0.2335], ["C", 0.3333, 0.0, 0.2335], ["C", 0.1667, 0.1667, 0.2335], ["C", 0.3333, 0.5, 0.2335], ["C", 0.5, 0.8333, 0.2335], ["C", 0.5, 0.3333, 0.2335], ["C", 0.6667, 0.6667, 0.2335], ["C", 0.8333, 0.0, 0.2335], ["C", 0.6667, 0.1667, 0.2335], ["C", 0.8333, 0.5, 0.2335], ["C", 0.0, 0.8333, 0.2335], ["C", 0.0, 0.3333, 0.2335], ["H", 0.1667, 0.6667, 0.2569], ["H", 0.3333, 0.0, 0.2569], ["H", 0.1667, 0.1667, 0.2569], ["H", 0.3333, 0.5, 0.2569], ["H", 0.5, 0.8333, 0.2569], ["H", 0.5, 0.3333, 0.2569], ["H", 0.6667, 0.6667, 0.2569], ["H", 0.8333, 0.0, 0.2569], ["H", 0.6667, 0.1667, 0.2569], ["H", 0.8333, 0.5, 0.2569], ["H", 0.0, 0.8333, 0.2569], ["H", 0.0, 0.3333, 0.2569], ["Ga", 0.5159, 0.6918, 0.9432], ["Y", 0.6411, 0.9088, 0.7484], ["O", 0.4292, 0.2534, 0.7397], ["O", 0.8183, 0.4806, 0.6845], ["Ga", 0.0029, 0.867, 0.8511], ["Ga", 0.3199, 0.3263, 0.6604], ["O", 0.9541, 0.4399, 0.7339], ["O", 0.8018, 0.9927, 0.7897], ["O", 0.4789, 0.5068, 0.8584], ["Ga", 0.141, 0.4888, 0.806], ["O", 0.439, 0.3007, 0.904], ["Ga", 0.8307, 0.4997, 0.9433], ["O", 0.8237, 0.1841, 0.86], ["O", 0.5107, 0.0061, 0.8289], ["O", 0.8462, 0.6177, 0.9121], ["O", 0.0206, 0.8481, 0.6828], ["O", 0.2668, 0.8965, 0.9144], ["O", 0.3405, 0.6729, 0.9633], ["Ga", 0.4862, 0.8149, 0.8217], ["O", 0.4952, 0.0041, 0.9645], ["Ga", 0.2809, 0.223, 0.7667], ["O", 0.2072, 0.9039, 0.8453], ["O", 0.1619, 0.8181, 0.9661], ["O", 0.8838, 0.8739, 0.7307], ["O", 0.531, 0.8819, 0.6786], ["O", 0.0183, 0.332, 0.6887], ["O", 0.9587, 0.3277, 0.7946], ["O", 0.1853, 0.1622, 0.6822], ["O", 0.0089, 0.0001, 0.633], ["Ga", 0.4238, 0.57, 0.7727], ["O", 0.1754, 0.3348, 0.6332], ["O", 0.7062, 0.3226, 0.7762], ["O", 0.0055, 0.4837, 0.6333], ["O", 0.9181, 0.7529, 0.7814], ["O", 0.3816, 0.629, 0.9098], ["Ga", 0.8571, 0.2954, 0.7612], ["O", 0.6832, 0.3368, 0.9629], ["O", 0.8572, 0.1102, 0.9148], ["O", 0.1138, 0.4063, 0.9085], ["O", 0.5506, 0.0808, 0.8944], ["Y", 0.1767, 0.6375, 0.9248], ["O", 0.2153, 0.6762, 0.6836], ["Y", 0.0191, 0.1358, 0.7177], ["Ga", 0.3376, 0.372, 0.8323], ["O", 0.1675, 0.8039, 0.7397], ["O", 0.6832, 0.6567, 0.6818], ["Ga", 0.6805, 0.5014, 0.6607], ["O", 0.1787, 0.8435, 0.6349], ["O", 0.839, 0.9949, 0.6858], ["Y", 0.0176, 0.6546, 0.6661], ["O", 0.3078, 0.6714, 0.8337], ["Y", 0.4957, 0.6712, 0.6668], ["Ga", 0.0017, 0.1586, 0.9436], ["Ga", 0.3661, 0.0589, 0.8255], ["O", 0.4928, 0.0053, 0.6334], ["O", 0.385, 0.3937, 0.7933], ["Ga", 0.8669, 0.5447, 0.8777], ["O", 0.0112, 0.9155, 0.8885], ["O", 0.4893, 0.4928, 0.6347], ["O", 0.9827, 0.9928, 0.9641], ["O", 0.829, 0.6583, 0.9647], ["Ga", 0.8424, 0.826, 0.6908], ["O", 0.1551, 0.3202, 0.9648], ["O", 0.709, 0.4124, 0.8538], ["Ga", 0.9308, 0.9295, 0.7889], ["O", 0.1458, 0.162, 0.9178], ["O", 0.8269, 0.3698, 0.9095], ["Y", 0.5147, 0.1684, 0.6683], ["Y", 0.2058, 0.5383, 0.7223], ["O", 0.5222, 0.5697, 0.7408], ["O", 0.3719, 0.2172, 0.8473], ["O", 0.2408, 0.5462, 0.7723], ["O", 0.8471, 0.1722, 0.9662], ["O", 0.8348, 0.6448, 0.6346], ["Ga", 0.1649, 0.707, 0.8462], ["Ga", 0.3484, 0.8857, 0.7228], ["O", 0.8444, 0.1676, 0.6338], ["Y", 0.8314, 0.5407, 0.8062], ["Ga", 0.0304, 0.8454, 0.7464], ["Ga", 0.5215, 0.6786, 0.8799], ["O", 0.3291, 0.1462, 0.9633], ["O", 0.3354, 0.9704, 0.6868], ["Ga", 0.8506, 0.3389, 0.7007], ["O", 0.3348, 0.4691, 0.6887], ["O", 0.327, 0.1659, 0.635], ["Ga", 0.3174, 0.976, 0.9503], ["O", 0.0136, 0.0015, 0.8255], ["O", 0.6537, 0.3409, 0.6343], ["Y", 0.25, 0.068, 0.8928], ["O", 0.5359, 0.7553, 0.789], ["O", 0.6682, 0.8363, 0.964], ["O", 0.7068, 0.1743, 0.6838], ["O", 0.8804, 0.6775, 0.8455], ["Ga", 0.7109, 0.0147, 0.6622], ["O", 0.4102, 0.7531, 0.7299], ["O", 0.0694, 0.6191, 0.8796], ["Ga", 0.5384, 0.3655, 0.8708], ["Ga", 0.5257, 0.1862, 0.7627], ["Y", 0.8659, 0.8236, 0.9274], ["Ga", 0.1433, 0.0039, 0.6586], ["Ga", 0.6269, 0.041, 0.8643], ["O", 0.0947, 0.0484, 0.7631], ["Ga", 0.35, 0.8388, 0.6594], ["O", 0.6484, 0.7274, 0.9105], ["O", 0.6697, 0.8509, 0.6343], ["O", 0.5005, 0.3595, 0.6823], ["Y", 0.9339, 0.1596, 0.8236], ["Y", 0.6794, 0.1538, 0.9339], ["O", 0.8288, 0.1404, 0.7392], ["Ga", 0.0123, 0.3253, 0.6495], ["O", 0.9994, 0.5155, 0.9624], ["O", 0.5126, 0.0249, 0.7459], ["O", 0.1585, 0.3534, 0.8318], ["O", 0.368, 0.1208, 0.7889], ["Ga", 0.4265, 0.4057, 0.7181], ["O", 0.0438, 0.5867, 0.8169], ["O", 0.2255, 0.3205, 0.738], ["O", 0.3464, 0.6874, 0.6333], ["Ga", 0.9341, 0.2857, 0.8945], ["O", 0.4857, 0.5146, 0.9618], ["O", 0.5931, 0.8455, 0.8566], ["Y", 0.3057, 0.3796, 0.9262]]}, "definitions": "The barrier for holes is the channel's valence edge less the insulator's, and that for electrons is the insulator's conduction edge less the channel's. By our own rule, the glass's valence edge passes over one filled level for every 20 anions, which in oxides usually puts it 0.2 to 0.7 eV under the highest, and with nitrogen can put it further. Its conduction edge passes over up to as many empty levels that are spread over fewer than ten atoms.", "run_times": ["r²SCAN and HSE06 on the channel's crystal (8 atoms): 8 s on 16 vCPUs (Intel Xeon).", "melt, quench and vibrations of the glass with PET-MAD, 6 runs (115 atoms): 2,493 to 2,581 s each on 4 vCPUs (AMD EPYC).", "r²SCAN relaxation of the glass in the DFT code, 6 runs (115 atoms): 159 to 598 s each on 16 vCPUs (AMD EPYC, Intel Xeon).", "levels of the glass in the DFT code, once with HSE06 and twice with dielectric-dependent PBE0, 6 runs (115 atoms): 374 to 650 s each on 16 vCPUs (AMD EPYC).", "melt and quench of the insulator on the channel with PET-MAD, 10 runs (290 atoms): 979 to 1,820 s each on 16 vCPUs (AMD EPYC, Intel Xeon).", "r²SCAN relaxation of the stack in the DFT code, 10 runs (386 atoms): 219 to 975 s each on 16 vCPUs (Intel Xeon)."]}